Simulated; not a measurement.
{"formula": "CrAl2", "space_group": "Pnma", "property": "surface energy and work function", "of": {"face": "(0 1 3)", "termination": "CrAl2, with CrAl2 at 0.11 Å beneath it as cut"}, "method": {"name": "r²SCAN on a slab", "program": "dft", "known_error": "In our r²SCAN tests on four faces of Fe and Ni, work functions were 0.25 to 1.0 eV too low, and Fe's mean surface energy matched measurement; other magnets' are untested."}, "notes": ["The slab was started in the crystal's magnetic order, and no other was tried at the face.", "The surface stress is rough: in our test on one face of a metal, it went from 0.8 to 1.9 N/m with the mesh and the thickness.", "The moments are sizes, for each element's outermost atoms, however deep those lie. Each is within a sphere whose radius is about 0.4 of its atom's shortest bond, so a change in that bond at the face changes the value by that alone.", "The cut breaks 25.5 Cr–Al (2.67 to 2.82 Å), 17.9 Al–Al (2.71 to 2.82 Å) and 2.6 Cr–Cr (2.83 Å) bonds per nm², for the two new faces together.", "The slab is bare and stoichiometric. A learned potential (PET-OMat) chose its cut and starting positions, from which r²SCAN relaxed it. A reconstruction may have been missed, and no other thickness was tried.", "The remaining notes are on the crystal's structure and ground state.", "r²SCAN puts the magnetic metals Cr, Fe and Co too low in energy beside many of their compounds, so one that has been made can seem unstable, most of all where that element is among its competing phases.", "r²SCAN can give a metal moments that are too large, or that the real one lacks, and can choose the wrong order.", "r²SCAN's large moments on Cr made several metals' volumes over 5% too large in our tests."], "values": {"surface_energy_J_per_m2": 1.25, "work_function_eV": 4.35, "tensile_surface_stress_averaged_over_directions_N_per_m": 1.3, "outer_atoms_move_out_from_slab_middle_A": {"Al": 0.04, "Cr": -0.08}, "moment_within_spheres_of_topmost_atoms_μB": {"Cr": 3.36}, "their_moment_within_spheres_in_the_crystal_μB": {"Cr": 2.95}}, "structure": {"cell": {"a": 5.493, "b": 3.855, "c": 8.367}, "sites": [["Cr", "4c", 0.1218, 0.25, 0.0942], ["Al", "4c", 0.1276, 0.25, 0.7577], ["Al", "4c", 0.1281, 0.25, 0.4228]], "relaxed_in": "r²SCAN", "starting_structure": "a calculated one from the Alexandria database", "slab": {"atoms": 60, "thickness_A": 11.3, "surface_cell": {"a": 5.49, "b": 14.27, "gamma": 90.0}}}, "ground_state": {"method": "r²SCAN", "program": "dft", "energy_above_hull_meV_per_atom": 64, "magnetic_order": "antiferromagnetic"}, "run_times": {"this_property": ["The learned potential PET-OMat, first guess at the structure, which DFT may not use (12 atoms): 13 s on 4 vCPUs (Intel Xeon).", "The learned potential PET-OMat, screening and relaxations of candidate slabs, 3 runs (at most 96 atoms): from 47 s (1 face) to 3.9 min (15 faces) on 16 vCPUs (AMD EPYC), summing to 5.8 min.", "r²SCAN relaxation in a fixed cell, 5 runs (spin-polarised, cell with vacuum): from 87 s (24 atoms, 70 k-points, 5 steps) to 6.0 min (60 atoms, 21 k-points, 5 steps) on 16 vCPUs (Intel Xeon), summing to 16 min.", "r²SCAN single point, 9 runs (spin-polarised): from 48 s (12 atoms, 1,200 k-points) to 5.7 min (48 atoms, 80 k-points, cell with vacuum) on 16 vCPUs (Intel Xeon), summing to 19 min.", "Together these used 11 vCPU-hours.", "These runs were for 5 cuts of its faces together."]}}